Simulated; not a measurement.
{"formula": "Y3AgAu2In3", "space_group": "P-62m", "property": "plasma frequency and Fermi velocity", "method": {"name": "r²SCAN", "program": "The DFT code and BoltzTraP2 26.3.1", "known_error": "In our tests on 28 metals, its plasma frequencies missed the measured ones by 13% in the median and were mostly too high, most of all in the magnets Fe and FeSn, at 1.7 and 2.6 times the measured."}, "notes": ["BoltzTraP2 interpolated the bands from 561 irreducible k-points. The sums over the Fermi surface are at 300 K, without spin–orbit coupling. The plasma frequency is Drude's, unscreened. All electrons are taken to have one mean free path λ, which isn't calculated. Correlations that make electrons heavier are left out."], "structure": {"cell": {"a": 7.769, "c": 3.934}, "sites": [["Y", "3f", 0.4079, 0, 0], ["Ag", "1a", 0, 0, 0], ["Au", "2d", "1/3", "2/3", 0.5], ["In", "3g", 0.7398, 0, 0.5]], "relaxed_in": "r²SCAN", "starting_structure": "a calculated one from the Open Quantum Materials Database"}, "values": {"plasma_frequency_eV": 3.53, "rms_fermi_velocity_1e5_m_per_s": 5.87, "resistivity_times_mean_free_path_1e-16_ohm_m2": 24.1, "lowest_plasma_frequency_eV": 2.01, "highest_plasma_frequency_eV": 5.41, "resistivity_times_mean_free_path_along_best_axis_1e-16_ohm_m2": 10.9, "resistivity_times_mean_free_path_along_worst_axis_1e-16_ohm_m2": 60.7}, "ground_state": {"method": "r²SCAN", "program": "dft", "energy_above_hull_meV_per_atom": 0, "magnetic_order": "none"}, "notes_on_the_results": {"notes": ["The plasma frequency is 2.01 eV in the ab plane and 5.41 along c, with a root mean square of 3.53. On their own k-mesh, these sums have 0.32 states per eV and atom at the Fermi level.", "The resistivity times λ is 60.7 × 10⁻¹⁶ Ω m² in the ab plane and 10.9 along c, with a harmonic mean of 24.1."]}, "run_times": {"this_property": ["r²SCAN single point with band energies (9 atoms, 250 k-points, bands at 49 k-points): 19 s on 4 vCPUs (AMD EPYC).", "r²SCAN single point with band energies, 6 runs (9 atoms, 250 k-points): from 13 s (bands at 228 k-points) to 25 s (bands at 561 k-points) on 16 vCPUs (AMD EPYC), summing to 2.1 min.", "BoltzTraP2, band interpolation and Boltzmann transport, 4 runs (9 atoms, 6 bands): from 6 s (108 irreducible k-points) to 9 s (561 irreducible k-points) on 4 vCPUs (AMD EPYC), summing to 29 s.", "Together these used 37 vCPU-minutes."]}}